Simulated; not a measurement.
{"formula": "La6InBi", "space_group": "P4/mmm", "property": "orbital make-up of the electronic states", "method": {"name": "r²SCAN, with Löwdin's projections of the states", "program": "our DFT code", "known_error": "In our tests on 61 crystals, our DFT code and VASP agreed within 0.05 eV on a centre and 1 point on a share nine times in ten, but another choice of orbitals often changes a share by 10 to 60% of itself, and typically moves a centre by 0.1 eV, or by 0.3 for an early metal's d and 0.7 for a metal's p."}, "notes": ["Our DFT code projects the states on free atoms' orbitals, made orthogonal by Löwdin's method, and our own script averages over energy, so counts and shares are approximate.", "A shell's centre is the mean energy of the middle 80% of its filled states, over all its element's atoms, and its marks are the means around their 10% and 90% points. Its count includes its share of the bonds, so a formally empty shell has one too.", "Energies are from the Fermi level, and states are counted down to −12 eV, or −17 for La 5d, In 5s, In 5p, Bi 6s and Bi 6p. A shell may have gaps between its marks, so its centre is a mean and needn't be a level. Weight in a distant band can pull a mark far out, and the centre too.", "Densities of states are of both spins, and are converged to about 5%, except beside narrow peaks and in dips. Those at the Fermi level are averaged over about 0.1 eV, so beside a steep edge they take in its tail.", "The rest of the states lies in shells that aren't named, such as most elements' outer s, or in no orbital, as between the atoms. Most metals' empty p shells aren't projected on, so their neighbours' counts and shares take in part of that weight.", "The d shell of La is wide enough to take in part of the neighbours' states, so its weight in the filled states and at the Fermi level can be too high.", "The f shell of La is empty in the free atom, so its count is mixed in from other states, and its weight in the filled states and at the Fermi level depends much on the projection.", "These states are calculated without spin–orbit coupling, which would split Bi 6p and In 5p."], "caution": "The crystal's structure or ground state is in some doubt; see the notes after the results.", "values": {"filled_shells": {"La 5d": {"electrons_per_atom": 2.3, "centre_eV": -1.17, "lower_mark_eV": -3.5, "upper_mark_eV": -0.2}, "La 4f": {"electrons_per_atom": 0.1, "centre_eV": -0.84, "lower_mark_eV": -2.7, "upper_mark_eV": -0.1}, "In 5s": {"electrons_per_atom": 1.2, "centre_eV": -5.24, "lower_mark_eV": -5.5, "upper_mark_eV": -4.5}, "In 5p": {"electrons_per_atom": 2.2, "centre_eV": -1.19, "lower_mark_eV": -2.0, "upper_mark_eV": -0.5}, "Bi 6s": {"electrons_per_atom": 1.6, "centre_eV": -11.04, "lower_mark_eV": -11.1, "upper_mark_eV": -11.0}, "Bi 6p": {"electrons_per_atom": 3.5, "centre_eV": -2.77, "lower_mark_eV": -3.3, "upper_mark_eV": -1.8}}, "states_at_the_fermi_level_per_eV_per_atom": 1.21, "mean_states_per_eV_per_atom_in_ranges_from_the_fermi_level": {"−1.5 to 0 eV": 1.12, "−0.3 to 0 eV": 1.21, "0 to 0.3 eV": 1.21, "0 to 1.5 eV": 1.4}, "shares_at_the_fermi_level_percent": {"La 5d": 78, "La 4f": 9, "In 5p": 4, "Bi 6p": 2, "the rest": 7}, "states_at_the_fermi_level_per_eV_per_atom_of_its_element": {"La 5d": 1.25, "La 4f": 0.14, "In 5s": 0.017, "In 5p": 0.39, "Bi 6s": 0.015, "Bi 6p": 0.19}}, "structure": {"cell": {"a": 5.085, "c": 10.133}, "sites": [["La", "1a", 0, 0, 0], ["La", "1b", 0, 0, 0.5], ["La", "4i", 0, 0.5, 0.2486], ["In", "1c", 0.5, 0.5, 0], ["Bi", "1d", 0.5, 0.5, 0.5]], "relaxed_in": "r²SCAN", "starting_structure": "a calculated one from the Alexandria database"}, "ground_state": {"method": "r²SCAN", "program": "our DFT code", "energy_above_hull_meV_per_atom": 44, "magnetic_order": "ferromagnetic", "kind_of_order_is_decided_in_this_method": false}, "notes_on_the_results": {"notes": ["Within 1.5 eV of the Fermi level the density of states, per eV and atom and averaged over about 0.1 eV, is highest (1.86) at the upper end of that range. Within 1.5 eV of the Fermi level it is lowest (0.86) at −0.65 eV.", "The remaining notes are on the crystal's structure and ground state.", "The magnetic order is undecided, since the lowest states are too close to rank with confidence. DFT often gives a metal weak moments that the real one lacks, so this one's may not be real."]}, "run_times": {"this_property": ["Our DFT code, r²SCAN single point with density of states, 2 runs (8 atoms, 1,183-point k-mesh for the density of states, spin-polarised): 41 s (196 k-points) and 87 s (726 k-points) on 16 vCPUs (AMD EPYC)."]}}